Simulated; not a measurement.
{"material": "amorphous Y₀.₈Ta₀.₂O₁.₇ on GaN", "family": "amorphous insulators on GaN and silicon carbide", "design": {"channel": "GaN", "host": "Y", "guest": "Ta", "share": 0.2, "nitrogen": 0}, "what": "one periodic stack of amorphous Y₀.₈Ta₀.₂O₁.₇ and GaN(0001), with two interfaces", "formula": "Ga120Ta8Y32H18N120O77", "method": "Quenched from the melt with the learned potential PET-MAD, and partly relaxed in r²SCAN with the channel's inner planes held. The barriers use this stack's line-up, HSE06 edges for the channel, and dielectric-dependent PBE0 edges for the vibrating glass. The channel is two mirrored halves, whose backs are capped with hydrogen and face each other across a gap.", "check_against_measurements": {"summary": "Barriers for holes were compared with 18 photoemission values from three groups, mostly of simple oxides on GaN. A change of insulator within one group's values was 0.63 eV off, against 1.03 eV for predicting no change, but among the metal oxides alone it was hardly better than predicting no change. Barriers for electrons failed the same check (1.6 eV off, no better than no change), and oxynitrides, the interface's own dipole and the other properties are unchecked.", "properties": {"barrier for holes": {"bar": "missed, with an error in a change of 0.63 eV, where 0.5 was allowed and predicting no change gives 1.03", "least_change_taken_as_resolved": "0.65 eV"}}, "failed": {"barrier for electrons": "an error in a change of 1.63 eV, against a bar of 0.50 and 1.60 for predicting no change"}}, "known_limit": "Against 12 measured cases on GaN and SiC, ten of this method's conduction edges were within about 0.8 eV, as often high as low. MgO's was about 3 eV too low, and that of an oxide of Al and Ti 1.5 eV too high. So a change in the barrier for electrons between insulators was no better than predicting none.", "caveats": ["By our own rule, a cell is partly crystallised if its cations' strongest Bragg peak is over half a perfect crystal's. Glassy ones have 0.15 to 0.4 of it, and some lie between.", "The hybrid's gaps of these glasses can miss those of real films by about 2 eV either way. Silica's is 9.9 eV against a measured 8.9 (Afanas'ev and Stesmans, 2000), and MgO's barriers on GaN are 2.3 eV for holes and 0.1 for electrons, against a measured 1.2 and 2.8 (Supardan and colleagues, 2019)."], "quench_ps": 13.8, "partly_crystallised": false, "strongest_bragg_peak_of_the_cations": 0.305, "barriers_ev": {"electrons": 2.126, "holes": 0.558}, "r2scan_gap_at_one_k_point_ev": 2.167, "largest_force_left_ev_angstrom": 0.2, "structure_from_learned_potential": {"lattice_angstrom": [[9.567, 5.524, 0.0], [-9.567, 5.524, 0.0], [0.0, 0.0, 47.789]], "sites_fractional": [["Ga", 0.0079, 0.5063, 0.5894], ["Ga", 0.1709, 0.8375, 0.5873], ["Ga", 0.9961, 0.9979, 0.5876], ["Ga", 0.1714, 0.3361, 0.5892], ["Ga", 0.3344, 0.6669, 0.5883], ["Ga", 0.3338, 0.1661, 0.5867], ["Ga", 0.5085, 0.5053, 0.5865], ["Ga", 0.667, 0.8342, 0.5843], ["Ga", 0.4967, 0.9973, 0.5889], ["Ga", 0.6676, 0.3341, 0.5799], ["Ga", 0.8358, 0.6674, 0.585], ["Ga", 0.8392, 0.173, 0.587], ["N", 0.1704, 0.6704, 0.5737], ["N", 0.3365, 0.0029, 0.5731], ["N", 0.1647, 0.1659, 0.5748], ["N", 0.3387, 0.5011, 0.5743], ["N", 0.4997, 0.8339, 0.5736], ["N", 0.5013, 0.3355, 0.5728], ["N", 0.6708, 0.6691, 0.5721], ["N", 0.8327, 0.0035, 0.5732], ["N", 0.667, 0.1655, 0.5747], ["N", 0.8377, 0.4997, 0.5736], ["N", 0.0015, 0.8353, 0.5735], ["N", 0.0063, 0.3394, 0.5745], ["Ga", 0.1675, 0.6673, 0.5332], ["Ga", 0.3337, 1.0, 0.5328], ["Ga", 0.1659, 0.1668, 0.5335], ["Ga", 0.3335, 0.5003, 0.5333], ["Ga", 0.4988, 0.8329, 0.5329], ["Ga", 0.4984, 0.3335, 0.5317], ["Ga", 0.6669, 0.6667, 0.5319], ["Ga", 0.8338, 0.0006, 0.5325], ["Ga", 0.6664, 0.164, 0.5325], ["Ga", 0.8362, 0.5015, 0.532], ["Ga", 0.0012, 0.8346, 0.5327], ["Ga", 0.0018, 0.335, 0.5335], ["N", 0.0, 0.5, 0.5194], ["N", 0.1667, 0.8333, 0.5194], ["N", 0.0, 0.0, 0.5194], ["N", 0.1667, 0.3333, 0.5194], ["N", 0.3333, 0.6667, 0.5194], ["N", 0.3333, 0.1667, 0.5194], ["N", 0.5, 0.5, 0.5194], ["N", 0.6667, 0.8333, 0.5194], ["N", 0.5, 0.0, 0.5194], ["N", 0.6667, 0.3333, 0.5194], ["N", 0.8333, 0.6667, 0.5194], ["N", 0.8333, 0.1667, 0.5194], ["Ga", 0.0, 0.5, 0.4784], ["Ga", 0.1667, 0.8333, 0.4784], ["Ga", 0.0, 0.0, 0.4784], ["Ga", 0.1667, 0.3333, 0.4784], ["Ga", 0.3333, 0.6667, 0.4784], ["Ga", 0.3333, 0.1667, 0.4784], ["Ga", 0.5, 0.5, 0.4784], ["Ga", 0.6667, 0.8333, 0.4784], ["Ga", 0.5, 0.0, 0.4784], ["Ga", 0.6667, 0.3333, 0.4784], ["Ga", 0.8333, 0.6667, 0.4784], ["Ga", 0.8333, 0.1667, 0.4784], ["N", 0.1667, 0.6667, 0.465], ["N", 0.3333, 1.0, 0.465], ["N", 0.1667, 0.1667, 0.465], ["N", 0.3333, 0.5, 0.465], ["N", 0.5, 0.8333, 0.465], ["N", 0.5, 0.3333, 0.465], ["N", 0.6667, 0.6667, 0.465], ["N", 0.8333, 1.0, 0.465], ["N", 0.6667, 0.1667, 0.465], ["N", 0.8333, 0.5, 0.465], ["N", 0.0, 0.8333, 0.465], ["N", 1.0, 0.3333, 0.465], ["Ga", 0.1667, 0.6667, 0.4241], ["Ga", 0.3333, 1.0, 0.4241], ["Ga", 0.1667, 0.1667, 0.4241], ["Ga", 0.3333, 0.5, 0.4241], ["Ga", 0.5, 0.8333, 0.4241], ["Ga", 0.5, 0.3333, 0.4241], ["Ga", 0.6667, 0.6667, 0.4241], ["Ga", 0.8333, 1.0, 0.4241], ["Ga", 0.6667, 0.1667, 0.4241], ["Ga", 0.8333, 0.5, 0.4241], ["Ga", 0.0, 0.8333, 0.4241], ["Ga", 1.0, 0.3333, 0.4241], ["N", 0.0, 0.5, 0.4107], ["N", 0.1667, 0.8333, 0.4107], ["N", 0.0, 0.0, 0.4107], ["N", 0.1667, 0.3333, 0.4107], ["N", 0.3333, 0.6667, 0.4107], ["N", 0.3333, 0.1667, 0.4107], ["N", 0.5, 0.5, 0.4107], ["N", 0.6667, 0.8333, 0.4107], ["N", 0.5, 0.0, 0.4107], ["N", 0.6667, 0.3333, 0.4107], ["N", 0.8333, 0.6667, 0.4107], ["N", 0.8333, 0.1667, 0.4107], ["Ga", 0.0, 0.5, 0.3697], ["Ga", 0.1667, 0.8333, 0.3697], ["Ga", 0.0, 0.0, 0.3697], ["Ga", 0.1667, 0.3333, 0.3697], ["Ga", 0.3333, 0.6667, 0.3697], ["Ga", 0.3333, 0.1667, 0.3697], ["Ga", 0.5, 0.5, 0.3697], ["Ga", 0.6667, 0.8333, 0.3697], ["Ga", 0.5, 0.0, 0.3697], ["Ga", 0.6667, 0.3333, 0.3697], ["Ga", 0.8333, 0.6667, 0.3697], ["Ga", 0.8333, 0.1667, 0.3697], ["N", 0.1667, 0.6667, 0.3563], ["N", 0.3333, 1.0, 0.3563], ["N", 0.1667, 0.1667, 0.3563], ["N", 0.3333, 0.5, 0.3563], ["N", 0.5, 0.8333, 0.3563], ["N", 0.5, 0.3333, 0.3563], ["N", 0.6667, 0.6667, 0.3563], ["N", 0.8333, 1.0, 0.3563], ["N", 0.6667, 0.1667, 0.3563], ["N", 0.8333, 0.5, 0.3563], ["N", 0.0, 0.8333, 0.3563], ["N", 1.0, 0.3333, 0.3563], ["H", 0.3333, 1.0, 0.335], ["H", 0.1667, 0.1667, 0.335], ["H", 0.3333, 0.5, 0.335], ["H", 0.5, 0.8333, 0.335], ["H", 0.6667, 0.6667, 0.335], ["H", 0.6667, 0.1667, 0.335], ["H", 0.8333, 0.5, 0.335], ["H", 0.0, 0.8333, 0.335], ["H", 1.0, 0.3333, 0.335], ["Ga", 0.0034, 0.5024, 0.999], ["Ga", 0.1683, 0.8346, 0.9988], ["Ga", 0.0034, 0.0002, 0.9981], ["Ga", 0.1682, 0.335, 0.0065], ["Ga", 0.3335, 0.6721, 0.9993], ["Ga", 0.339, 0.171, 0.9974], ["Ga", 0.5067, 0.5032, 0.9981], ["Ga", 0.6699, 0.8355, 0.0023], ["Ga", 0.5035, 0.0092, 0.0035], ["Ga", 0.6729, 0.3386, 0.0014], ["Ga", 0.8422, 0.6696, 0.9982], ["Ga", 0.8359, 0.1652, 0.9982], ["N", 0.1692, 0.6688, 0.0132], ["N", 0.3331, 0.0041, 0.0132], ["N", 0.1713, 0.1689, 0.0127], ["N", 0.3371, 0.5052, 0.0116], ["N", 0.5009, 0.8358, 0.0136], ["N", 0.5014, 0.3354, 0.0131], ["N", 0.6712, 0.6687, 0.013], ["N", 0.8382, 0.0016, 0.0131], ["N", 0.6745, 0.1712, 0.0143], ["N", 0.8402, 0.5047, 0.0139], ["N", 0.0047, 0.8375, 0.0133], ["N", 0.0006, 0.3334, 0.0135], ["Ga", 0.1667, 0.6671, 0.054], ["Ga", 0.3321, 0.0004, 0.0542], ["Ga", 0.1673, 0.1647, 0.0544], ["Ga", 0.336, 0.5026, 0.0544], ["Ga", 0.5, 0.8334, 0.0547], ["Ga", 0.4997, 0.3331, 0.0538], ["Ga", 0.6681, 0.6664, 0.0539], ["Ga", 0.8349, 0.0009, 0.0541], ["Ga", 0.6686, 0.168, 0.0547], ["Ga", 0.8346, 0.5014, 0.0542], ["Ga", 0.0003, 0.8334, 0.0538], ["Ga", 0.9981, 0.3334, 0.0548], ["N", 0.0, 0.5, 0.0677], ["N", 0.1667, 0.8333, 0.0677], ["N", 0.0, 0.0, 0.0677], ["N", 0.1667, 0.3333, 0.0677], ["N", 0.3333, 0.6667, 0.0677], ["N", 0.3333, 0.1667, 0.0677], ["N", 0.5, 0.5, 0.0677], ["N", 0.6667, 0.8333, 0.0677], ["N", 0.5, 0.0, 0.0677], ["N", 0.6667, 0.3333, 0.0677], ["N", 0.8333, 0.6667, 0.0677], ["N", 0.8333, 0.1667, 0.0677], ["Ga", 0.0, 0.5, 0.1087], ["Ga", 0.1667, 0.8333, 0.1087], ["Ga", 0.0, 0.0, 0.1087], ["Ga", 0.1667, 0.3333, 0.1087], ["Ga", 0.3333, 0.6667, 0.1087], ["Ga", 0.3333, 0.1667, 0.1087], ["Ga", 0.5, 0.5, 0.1087], ["Ga", 0.6667, 0.8333, 0.1087], ["Ga", 0.5, 0.0, 0.1087], ["Ga", 0.6667, 0.3333, 0.1087], ["Ga", 0.8333, 0.6667, 0.1087], ["Ga", 0.8333, 0.1667, 0.1087], ["N", 0.1667, 0.6667, 0.1221], ["N", 0.3333, 1.0, 0.1221], ["N", 0.1667, 0.1667, 0.1221], ["N", 0.3333, 0.5, 0.1221], ["N", 0.5, 0.8333, 0.1221], ["N", 0.5, 0.3333, 0.1221], ["N", 0.6667, 0.6667, 0.1221], ["N", 0.8333, 1.0, 0.1221], ["N", 0.6667, 0.1667, 0.1221], ["N", 0.8333, 0.5, 0.1221], ["N", 0.0, 0.8333, 0.1221], ["N", 1.0, 0.3333, 0.1221], ["Ga", 0.1667, 0.6667, 0.163], ["Ga", 0.3333, 1.0, 0.163], ["Ga", 0.1667, 0.1667, 0.163], ["Ga", 0.3333, 0.5, 0.163], ["Ga", 0.5, 0.8333, 0.163], ["Ga", 0.5, 0.3333, 0.163], ["Ga", 0.6667, 0.6667, 0.163], ["Ga", 0.8333, 1.0, 0.163], ["Ga", 0.6667, 0.1667, 0.163], ["Ga", 0.8333, 0.5, 0.163], ["Ga", 0.0, 0.8333, 0.163], ["Ga", 1.0, 0.3333, 0.163], ["N", 0.0, 0.5, 0.1764], ["N", 0.1667, 0.8333, 0.1764], ["N", 0.0, 0.0, 0.1764], ["N", 0.1667, 0.3333, 0.1764], ["N", 0.3333, 0.6667, 0.1764], ["N", 0.3333, 0.1667, 0.1764], ["N", 0.5, 0.5, 0.1764], ["N", 0.6667, 0.8333, 0.1764], ["N", 0.5, 0.0, 0.1764], ["N", 0.6667, 0.3333, 0.1764], ["N", 0.8333, 0.6667, 0.1764], ["N", 0.8333, 0.1667, 0.1764], ["Ga", 0.0, 0.5, 0.2174], ["Ga", 0.1667, 0.8333, 0.2174], ["Ga", 0.0, 0.0, 0.2174], ["Ga", 0.1667, 0.3333, 0.2174], ["Ga", 0.3333, 0.6667, 0.2174], ["Ga", 0.3333, 0.1667, 0.2174], ["Ga", 0.5, 0.5, 0.2174], ["Ga", 0.6667, 0.8333, 0.2174], ["Ga", 0.5, 0.0, 0.2174], ["Ga", 0.6667, 0.3333, 0.2174], ["Ga", 0.8333, 0.6667, 0.2174], ["Ga", 0.8333, 0.1667, 0.2174], ["N", 0.1667, 0.6667, 0.2308], ["N", 0.3333, 1.0, 0.2308], ["N", 0.1667, 0.1667, 0.2308], ["N", 0.3333, 0.5, 0.2308], ["N", 0.5, 0.8333, 0.2308], ["N", 0.5, 0.3333, 0.2308], ["N", 0.6667, 0.6667, 0.2308], ["N", 0.8333, 1.0, 0.2308], ["N", 0.6667, 0.1667, 0.2308], ["N", 0.8333, 0.5, 0.2308], ["N", 0.0, 0.8333, 0.2308], ["N", 1.0, 0.3333, 0.2308], ["H", 0.3333, 1.0, 0.2521], ["H", 0.1667, 0.1667, 0.2521], ["H", 0.3333, 0.5, 0.2521], ["H", 0.5, 0.8333, 0.2521], ["H", 0.6667, 0.6667, 0.2521], ["H", 0.6667, 0.1667, 0.2521], ["H", 0.8333, 0.5, 0.2521], ["H", 0.0, 0.8333, 0.2521], ["H", 1.0, 0.3333, 0.2521], ["O", 0.5486, 0.6321, 0.6723], ["Y", 0.3361, 0.0221, 0.6538], ["O", 0.1443, 0.1127, 0.7311], ["O", 0.7698, 0.874, 0.9102], ["O", 0.5077, 0.8094, 0.7334], ["O", 0.4572, 0.2761, 0.736], ["O", 0.0354, 0.5437, 0.8409], ["O", 0.9943, 0.3544, 0.7347], ["O", 0.3115, 0.6708, 0.6859], ["O", 0.198, 0.8545, 0.8981], ["O", 0.6166, 0.6079, 0.7425], ["O", 0.2304, 0.6084, 0.8981], ["O", 0.8573, 0.5649, 0.7842], ["Y", 0.1822, 0.9948, 0.9352], ["O", 0.3023, 0.4376, 0.7988], ["Y", 0.3577, 0.8008, 0.877], ["O", 0.0989, 0.806, 0.8083], ["O", 0.8262, 0.6563, 0.6235], ["Y", 0.1249, 0.3522, 0.7713], ["O", 0.6421, 0.1547, 0.7453], ["O", 0.8481, 0.7033, 0.8592], ["Y", 0.5327, 0.3405, 0.936], ["O", 0.0692, 0.138, 0.793], ["O", 0.0255, 0.5359, 0.6271], ["Y", 0.3688, 0.3537, 0.6497], ["Y", 0.8441, 0.7157, 0.812], ["Y", 0.4836, 0.8219, 0.6547], ["O", 0.8887, 0.832, 0.7728], ["O", 0.1691, 0.8575, 0.6249], ["O", 0.7518, 0.0335, 0.847], ["O", 0.7981, 0.4415, 0.7282], ["Y", 0.2268, 0.2528, 0.831], ["Ta", 0.1366, 0.6559, 0.8115], ["O", 0.801, 0.222, 0.6873], ["Ta", 0.3051, 0.2629, 0.7159], ["O", 0.5363, 0.765, 0.8575], ["O", 0.3342, 0.1662, 0.7853], ["Y", 0.8388, 0.6469, 0.7446], ["O", 0.6525, 0.2758, 0.9084], ["Y", 0.172, 0.5072, 0.6545], ["O", 0.6833, 0.3442, 0.9637], ["Y", 0.7685, 0.4864, 0.8784], ["O", 0.1154, 0.5525, 0.7796], ["Y", 0.4368, 0.5657, 0.8347], ["O", 0.0175, 0.5397, 0.6836], ["O", 0.2948, 0.3985, 0.6893], ["Y", 0.5506, 0.9176, 0.8215], ["Y", 0.1207, 0.6571, 0.9296], ["O", 0.7307, 0.9775, 0.7941], ["Y", 0.4849, 0.4311, 0.7779], ["O", 0.4501, 0.9585, 0.6862], ["Y", 0.0952, 0.9236, 0.8654], ["O", 0.4896, 0.041, 0.796], ["O", 0.0757, 0.0369, 0.9003], ["Y", 0.1267, 0.9751, 0.7711], ["O", 0.6952, 0.3031, 0.8507], ["O", 0.3188, 0.9733, 0.747], ["O", 0.0251, 0.0161, 0.9601], ["O", 0.0195, 0.4922, 0.9614], ["Ta", 0.6921, 0.6871, 0.6457], ["O", 0.4858, 0.0099, 0.8546], ["O", 0.3168, 0.411, 0.7425], ["O", 0.1557, 0.8755, 0.6802], ["Y", 0.441, 0.6053, 0.7142], ["Y", 0.8102, 0.3529, 0.7734], ["O", 0.8426, 0.7546, 0.6727], ["Ta", 0.9023, 0.1, 0.816], ["O", 0.3576, 0.186, 0.6242], ["O", 0.2682, 0.0935, 0.8464], ["O", 0.348, 0.7091, 0.9592], ["O", 0.349, 0.1975, 0.6821], ["Y", 0.6798, 0.1404, 0.8784], ["O", 0.8053, 0.9415, 0.7246], ["Y", 0.4882, 0.1951, 0.8288], ["O", 0.3436, 0.1751, 0.9582], ["Y", 0.9791, 0.9407, 0.7037], ["O", 0.3213, 0.7281, 0.8251], ["O", 0.9446, 0.9802, 0.6253], ["O", 0.6521, 0.8405, 0.9624], ["O", 0.1957, 0.3529, 0.6276], ["Y", 0.2585, 0.8196, 0.7122], ["Ta", 0.9013, 0.3864, 0.7066], ["Y", 0.9247, 0.0717, 0.9264], ["O", 0.4721, 0.3865, 0.8285], ["O", 0.6366, 0.524, 0.9064], ["Ta", 0.5105, 0.8698, 0.9471], ["O", 0.266, 0.4255, 0.8599], ["Ta", 0.8789, 0.0672, 0.6498], ["O", 0.9138, 0.2561, 0.7938], ["Y", 0.6859, 0.8218, 0.7617], ["O", 0.6194, 0.6622, 0.8018], ["O", 0.6036, 0.3122, 0.785], ["Y", 0.6556, 0.0164, 0.7117], ["Y", 0.7014, 0.6857, 0.9374], ["O", 0.8576, 0.6815, 0.9605], ["O", 0.5222, 0.9163, 0.9097], ["O", 0.849, 0.1635, 0.9602], ["Y", 0.008, 0.7053, 0.652], ["O", 0.0159, 0.1261, 0.6763], ["O", 0.5131, 0.0175, 0.9643], ["Y", 0.8392, 0.3332, 0.9365], ["O", 0.4816, 0.9801, 0.6267], ["O", 0.9306, 0.9443, 0.8331], ["Ta", 0.4747, 0.132, 0.7634], ["O", 0.8997, 0.2286, 0.9011], ["O", 0.5223, 0.5106, 0.9602], ["Y", 0.7552, 0.8469, 0.8666], ["O", 0.0177, 0.2324, 0.8432], ["O", 0.9419, 0.5064, 0.9037], ["O", 0.6551, 0.8054, 0.6234], ["O", 0.0427, 0.8098, 0.7313], ["O", 0.3339, 0.6579, 0.6266], ["O", 0.8595, 0.1891, 0.6255], ["Y", 0.0749, 0.4151, 0.8741], ["O", 0.173, 0.8312, 0.9606], ["O", 0.5523, 0.5115, 0.625], ["O", 0.7118, 0.9472, 0.6689]]}, "structure_after_r2scan": {"lattice_angstrom": [[9.567, 5.524, 0.0], [-9.567, 5.524, 0.0], [0.0, 0.0, 47.789]], "sites_fractional": [["Ga", 0.0045, 0.5049, 0.5892], ["Ga", 0.1665, 0.8346, 0.5879], ["Ga", 0.9945, 0.9958, 0.5877], ["Ga", 0.1681, 0.3335, 0.5891], ["Ga", 0.3309, 0.6638, 0.5885], ["Ga", 0.3315, 0.1639, 0.5875], ["Ga", 0.5044, 0.502, 0.5866], ["Ga", 0.6645, 0.8325, 0.5847], ["Ga", 0.4925, 0.9945, 0.5896], ["Ga", 0.6655, 0.3325, 0.5806], ["Ga", 0.832, 0.6655, 0.5856], ["Ga", 0.8358, 0.1707, 0.5871], ["N", 0.1681, 0.6689, 0.5738], ["N", 0.333, 0.0003, 0.5735], ["N", 0.1629, 0.164, 0.5748], ["N", 0.3355, 0.4986, 0.5742], ["N", 0.4973, 0.832, 0.574], ["N", 0.4989, 0.333, 0.5731], ["N", 0.6671, 0.6673, 0.5724], ["N", 0.8309, 0.0017, 0.5734], ["N", 0.6636, 0.1632, 0.5748], ["N", 0.8347, 0.4987, 0.5736], ["N", 0.9979, 0.8325, 0.5735], ["N", 0.0028, 0.3371, 0.5746], ["Ga", 0.1674, 0.6675, 0.5334], ["Ga", 0.3332, 0.9997, 0.5332], ["Ga", 0.1658, 0.1665, 0.5336], ["Ga", 0.3331, 0.5001, 0.5334], ["Ga", 0.4985, 0.8328, 0.5332], ["Ga", 0.498, 0.3332, 0.5321], ["Ga", 0.6666, 0.6666, 0.5322], ["Ga", 0.8336, 0.0003, 0.5327], ["Ga", 0.6657, 0.1637, 0.5328], ["Ga", 0.8358, 0.5014, 0.5323], ["Ga", 0.0007, 0.8341, 0.533], ["Ga", 0.0014, 0.3347, 0.5336], ["N", 0.0, 0.5, 0.5194], ["N", 0.1667, 0.8333, 0.5194], ["N", 0.0, 0.0, 0.5194], ["N", 0.1667, 0.3333, 0.5194], ["N", 0.3333, 0.6667, 0.5194], ["N", 0.3333, 0.1667, 0.5194], ["N", 0.5, 0.5, 0.5194], ["N", 0.6667, 0.8333, 0.5194], ["N", 0.5, 0.0, 0.5194], ["N", 0.6667, 0.3333, 0.5194], ["N", 0.8333, 0.6667, 0.5194], ["N", 0.8333, 0.1667, 0.5194], ["Ga", 0.0, 0.5, 0.4784], ["Ga", 0.1667, 0.8333, 0.4784], ["Ga", 0.0, 0.0, 0.4784], ["Ga", 0.1667, 0.3333, 0.4784], ["Ga", 0.3333, 0.6667, 0.4784], ["Ga", 0.3333, 0.1667, 0.4784], ["Ga", 0.5, 0.5, 0.4784], ["Ga", 0.6667, 0.8333, 0.4784], ["Ga", 0.5, 0.0, 0.4784], ["Ga", 0.6667, 0.3333, 0.4784], ["Ga", 0.8333, 0.6667, 0.4784], ["Ga", 0.8333, 0.1667, 0.4784], ["N", 0.1667, 0.6667, 0.465], ["N", 0.3333, 1.0, 0.465], ["N", 0.1667, 0.1667, 0.465], ["N", 0.3333, 0.5, 0.465], ["N", 0.5, 0.8333, 0.465], ["N", 0.5, 0.3333, 0.465], ["N", 0.6667, 0.6667, 0.465], ["N", 0.8333, 1.0, 0.465], ["N", 0.6667, 0.1667, 0.465], ["N", 0.8333, 0.5, 0.465], ["N", 0.0, 0.8333, 0.465], ["N", 1.0, 0.3333, 0.465], ["Ga", 0.1667, 0.6667, 0.4241], ["Ga", 0.3333, 1.0, 0.4241], ["Ga", 0.1667, 0.1667, 0.4241], ["Ga", 0.3333, 0.5, 0.4241], ["Ga", 0.5, 0.8333, 0.4241], ["Ga", 0.5, 0.3333, 0.4241], ["Ga", 0.6667, 0.6667, 0.4241], ["Ga", 0.8333, 1.0, 0.4241], ["Ga", 0.6667, 0.1667, 0.4241], ["Ga", 0.8333, 0.5, 0.4241], ["Ga", 0.0, 0.8333, 0.4241], ["Ga", 1.0, 0.3333, 0.4241], ["N", 0.0, 0.5, 0.4107], ["N", 0.1667, 0.8333, 0.4107], ["N", 0.0, 0.0, 0.4107], ["N", 0.1667, 0.3333, 0.4107], ["N", 0.3333, 0.6667, 0.4107], ["N", 0.3333, 0.1667, 0.4107], ["N", 0.5, 0.5, 0.4107], ["N", 0.6667, 0.8333, 0.4107], ["N", 0.5, 0.0, 0.4107], ["N", 0.6667, 0.3333, 0.4107], ["N", 0.8333, 0.6667, 0.4107], ["N", 0.8333, 0.1667, 0.4107], ["Ga", 0.0, 0.5, 0.3697], ["Ga", 0.1667, 0.8333, 0.3697], ["Ga", 0.0, 0.0, 0.3697], ["Ga", 0.1667, 0.3333, 0.3697], ["Ga", 0.3333, 0.6667, 0.3697], ["Ga", 0.3333, 0.1667, 0.3697], ["Ga", 0.5, 0.5, 0.3697], ["Ga", 0.6667, 0.8333, 0.3697], ["Ga", 0.5, 0.0, 0.3697], ["Ga", 0.6667, 0.3333, 0.3697], ["Ga", 0.8333, 0.6667, 0.3697], ["Ga", 0.8333, 0.1667, 0.3697], ["N", 0.1667, 0.6667, 0.3563], ["N", 0.3333, 1.0, 0.3563], ["N", 0.1667, 0.1667, 0.3563], ["N", 0.3333, 0.5, 0.3563], ["N", 0.5, 0.8333, 0.3563], ["N", 0.5, 0.3333, 0.3563], ["N", 0.6667, 0.6667, 0.3563], ["N", 0.8333, 1.0, 0.3563], ["N", 0.6667, 0.1667, 0.3563], ["N", 0.8333, 0.5, 0.3563], ["N", 0.0, 0.8333, 0.3563], ["N", 1.0, 0.3333, 0.3563], ["H", 0.3333, 1.0, 0.335], ["H", 0.1667, 0.1667, 0.335], ["H", 0.3333, 0.5, 0.335], ["H", 0.5, 0.8333, 0.335], ["H", 0.6667, 0.6667, 0.335], ["H", 0.6667, 0.1667, 0.335], ["H", 0.8333, 0.5, 0.335], ["H", 0.0, 0.8333, 0.335], ["H", 1.0, 0.3333, 0.335], ["Ga", 0.9978, 0.4978, 0.9988], ["Ga", 0.1662, 0.8319, 0.9978], ["Ga", 0.9976, 0.9985, 0.9988], ["Ga", 0.1664, 0.3332, 0.0066], ["Ga", 0.3351, 0.6706, 0.9991], ["Ga", 0.331, 0.1638, 0.9971], ["Ga", 0.5027, 0.4999, 0.9998], ["Ga", 0.6681, 0.8347, 0.0024], ["Ga", 0.5045, 0.0042, 0.0014], ["Ga", 0.6657, 0.3354, 0.0017], ["Ga", 0.8399, 0.6677, 0.9975], ["Ga", 0.8333, 0.1649, 0.0001], ["N", 0.1669, 0.6655, 0.0123], ["N", 0.3334, 0.9999, 0.0122], ["N", 0.167, 0.1657, 0.0128], ["N", 0.3347, 0.5031, 0.0126], ["N", 0.4995, 0.8337, 0.0143], ["N", 0.4937, 0.3297, 0.0135], ["N", 0.6703, 0.6668, 0.013], ["N", 0.8355, 0.0009, 0.0142], ["N", 0.6698, 0.1693, 0.0143], ["N", 0.8353, 0.5021, 0.0136], ["N", 0.0027, 0.8352, 0.0128], ["N", 0.9999, 0.3331, 0.0139], ["Ga", 0.1666, 0.667, 0.0534], ["Ga", 0.3327, 0.9998, 0.0534], ["Ga", 0.1669, 0.1644, 0.0544], ["Ga", 0.3354, 0.5025, 0.0546], ["Ga", 0.4998, 0.8335, 0.0547], ["Ga", 0.4985, 0.3322, 0.054], ["Ga", 0.6684, 0.6666, 0.0538], ["Ga", 0.8342, 0.0004, 0.0545], ["Ga", 0.6671, 0.167, 0.0546], ["Ga", 0.8339, 0.5013, 0.054], ["Ga", 1.0, 0.8329, 0.0534], ["Ga", 0.9981, 0.3336, 0.0549], ["N", 0.0, 0.5, 0.0677], ["N", 0.1667, 0.8333, 0.0677], ["N", 0.0, 0.0, 0.0677], ["N", 0.1667, 0.3333, 0.0677], ["N", 0.3333, 0.6667, 0.0677], ["N", 0.3333, 0.1667, 0.0677], ["N", 0.5, 0.5, 0.0677], ["N", 0.6667, 0.8333, 0.0677], ["N", 0.5, 0.0, 0.0677], ["N", 0.6667, 0.3333, 0.0677], ["N", 0.8333, 0.6667, 0.0677], ["N", 0.8333, 0.1667, 0.0677], ["Ga", 0.0, 0.5, 0.1087], ["Ga", 0.1667, 0.8333, 0.1087], ["Ga", 0.0, 0.0, 0.1087], ["Ga", 0.1667, 0.3333, 0.1087], ["Ga", 0.3333, 0.6667, 0.1087], ["Ga", 0.3333, 0.1667, 0.1087], ["Ga", 0.5, 0.5, 0.1087], ["Ga", 0.6667, 0.8333, 0.1087], ["Ga", 0.5, 0.0, 0.1087], ["Ga", 0.6667, 0.3333, 0.1087], ["Ga", 0.8333, 0.6667, 0.1087], ["Ga", 0.8333, 0.1667, 0.1087], ["N", 0.1667, 0.6667, 0.1221], ["N", 0.3333, 1.0, 0.1221], ["N", 0.1667, 0.1667, 0.1221], ["N", 0.3333, 0.5, 0.1221], ["N", 0.5, 0.8333, 0.1221], ["N", 0.5, 0.3333, 0.1221], ["N", 0.6667, 0.6667, 0.1221], ["N", 0.8333, 1.0, 0.1221], ["N", 0.6667, 0.1667, 0.1221], ["N", 0.8333, 0.5, 0.1221], ["N", 0.0, 0.8333, 0.1221], ["N", 1.0, 0.3333, 0.1221], ["Ga", 0.1667, 0.6667, 0.163], ["Ga", 0.3333, 1.0, 0.163], ["Ga", 0.1667, 0.1667, 0.163], ["Ga", 0.3333, 0.5, 0.163], ["Ga", 0.5, 0.8333, 0.163], ["Ga", 0.5, 0.3333, 0.163], ["Ga", 0.6667, 0.6667, 0.163], ["Ga", 0.8333, 1.0, 0.163], ["Ga", 0.6667, 0.1667, 0.163], ["Ga", 0.8333, 0.5, 0.163], ["Ga", 0.0, 0.8333, 0.163], ["Ga", 1.0, 0.3333, 0.163], ["N", 0.0, 0.5, 0.1764], ["N", 0.1667, 0.8333, 0.1764], ["N", 0.0, 0.0, 0.1764], ["N", 0.1667, 0.3333, 0.1764], ["N", 0.3333, 0.6667, 0.1764], ["N", 0.3333, 0.1667, 0.1764], ["N", 0.5, 0.5, 0.1764], ["N", 0.6667, 0.8333, 0.1764], ["N", 0.5, 0.0, 0.1764], ["N", 0.6667, 0.3333, 0.1764], ["N", 0.8333, 0.6667, 0.1764], ["N", 0.8333, 0.1667, 0.1764], ["Ga", 0.0, 0.5, 0.2174], ["Ga", 0.1667, 0.8333, 0.2174], ["Ga", 0.0, 0.0, 0.2174], ["Ga", 0.1667, 0.3333, 0.2174], ["Ga", 0.3333, 0.6667, 0.2174], ["Ga", 0.3333, 0.1667, 0.2174], ["Ga", 0.5, 0.5, 0.2174], ["Ga", 0.6667, 0.8333, 0.2174], ["Ga", 0.5, 0.0, 0.2174], ["Ga", 0.6667, 0.3333, 0.2174], ["Ga", 0.8333, 0.6667, 0.2174], ["Ga", 0.8333, 0.1667, 0.2174], ["N", 0.1667, 0.6667, 0.2308], ["N", 0.3333, 1.0, 0.2308], ["N", 0.1667, 0.1667, 0.2308], ["N", 0.3333, 0.5, 0.2308], ["N", 0.5, 0.8333, 0.2308], ["N", 0.5, 0.3333, 0.2308], ["N", 0.6667, 0.6667, 0.2308], ["N", 0.8333, 1.0, 0.2308], ["N", 0.6667, 0.1667, 0.2308], ["N", 0.8333, 0.5, 0.2308], ["N", 0.0, 0.8333, 0.2308], ["N", 1.0, 0.3333, 0.2308], ["H", 0.3333, 1.0, 0.2521], ["H", 0.1667, 0.1667, 0.2521], ["H", 0.3333, 0.5, 0.2521], ["H", 0.5, 0.8333, 0.2521], ["H", 0.6667, 0.6667, 0.2521], ["H", 0.6667, 0.1667, 0.2521], ["H", 0.8333, 0.5, 0.2521], ["H", 0.0, 0.8333, 0.2521], ["H", 1.0, 0.3333, 0.2521], ["O", 0.5308, 0.6199, 0.6721], ["Y", 0.3164, 0.0101, 0.6548], ["O", 0.0965, 0.0993, 0.7322], ["O", 0.6582, 0.8488, 0.9142], ["O", 0.459, 0.7885, 0.733], ["O", 0.4035, 0.2481, 0.7379], ["O", 0.9624, 0.5074, 0.8439], ["O", 0.9878, 0.3356, 0.73], ["O", 0.2948, 0.6597, 0.6845], ["O", 0.1361, 0.8244, 0.8975], ["O", 0.5775, 0.5887, 0.7425], ["O", 0.171, 0.5801, 0.8999], ["O", 0.8054, 0.5411, 0.7881], ["Y", 0.1385, 0.9714, 0.9339], ["O", 0.2426, 0.4046, 0.7999], ["Y", 0.2979, 0.7714, 0.8782], ["O", 0.0349, 0.7752, 0.8142], ["O", 0.8133, 0.6503, 0.6239], ["Y", 0.07, 0.3202, 0.7714], ["O", 0.5873, 0.13, 0.7477], ["O", 0.7832, 0.6757, 0.8611], ["Y", 0.4972, 0.3233, 0.9366], ["O", 0.0097, 0.1062, 0.7943], ["O", 0.0156, 0.5313, 0.6268], ["Y", 0.3551, 0.3448, 0.6506], ["Y", 0.776, 0.6865, 0.8141], ["Y", 0.4715, 0.8139, 0.6549], ["O", 0.8303, 0.8034, 0.7758], ["O", 0.1558, 0.8497, 0.6254], ["O", 0.6906, 0.0048, 0.8482], ["O", 0.7862, 0.4288, 0.7328], ["Y", 0.1651, 0.2222, 0.832], ["Ta", 0.0633, 0.6181, 0.8143], ["O", 0.7585, 0.2124, 0.6901], ["Ta", 0.2593, 0.2436, 0.7163], ["O", 0.4817, 0.7356, 0.8587], ["O", 0.2754, 0.1347, 0.7874], ["Y", 0.7941, 0.6251, 0.7469], ["O", 0.6081, 0.2534, 0.9095], ["Y", 0.1558, 0.4964, 0.6542], ["O", 0.6517, 0.3312, 0.9642], ["Y", 0.7175, 0.4557, 0.878], ["O", 0.0444, 0.5111, 0.7828], ["Y", 0.3763, 0.5339, 0.8362], ["O", 0.9922, 0.5221, 0.6828], ["O", 0.2676, 0.3869, 0.6887], ["Y", 0.4866, 0.8835, 0.8229], ["Y", 0.0603, 0.6368, 0.9293], ["O", 0.6671, 0.9433, 0.796], ["Y", 0.4286, 0.4038, 0.7794], ["O", 0.4373, 0.9501, 0.6863], ["Y", 0.028, 0.8793, 0.8639], ["O", 0.4311, 0.0107, 0.7975], ["O", 0.964, 0.9528, 0.9015], ["Y", 0.067, 0.9521, 0.7711], ["O", 0.6308, 0.2679, 0.8518], ["O", 0.2644, 0.9425, 0.7485], ["O", 0.0006, 0.0074, 0.9606], ["O", 0.9861, 0.4756, 0.9613], ["Ta", 0.6779, 0.6797, 0.6461], ["O", 0.4226, 0.978, 0.8553], ["O", 0.2774, 0.394, 0.7427], ["O", 0.1471, 0.8509, 0.6814], ["Y", 0.4097, 0.5847, 0.7136], ["Y", 0.751, 0.3276, 0.7765], ["O", 0.8239, 0.7438, 0.6733], ["Ta", 0.8407, 0.0702, 0.8168], ["O", 0.3508, 0.1807, 0.6251], ["O", 0.2046, 0.0679, 0.8506], ["O", 0.362, 0.6991, 0.9599], ["O", 0.3119, 0.1789, 0.6831], ["Y", 0.6152, 0.106, 0.8801], ["O", 0.7624, 0.9337, 0.7291], ["Y", 0.4229, 0.1614, 0.8305], ["O", 0.3108, 0.1531, 0.958], ["Y", 0.9236, 0.9287, 0.7057], ["O", 0.2492, 0.6902, 0.8278], ["O", 0.9453, 0.975, 0.6254], ["O", 0.665, 0.8424, 0.9637], ["O", 0.186, 0.3456, 0.6274], ["Y", 0.2604, 0.8079, 0.7125], ["Ta", 0.8803, 0.3755, 0.7075], ["Y", 0.8623, 0.0343, 0.9306], ["O", 0.4104, 0.3557, 0.8305], ["O", 0.6004, 0.5065, 0.9077], ["Ta", 0.5105, 0.8531, 0.9426], ["O", 0.2055, 0.3928, 0.8619], ["Ta", 0.8594, 0.0485, 0.6485], ["O", 0.8532, 0.2196, 0.7923], ["Y", 0.6313, 0.7954, 0.7631], ["O", 0.5532, 0.6279, 0.802], ["O", 0.5441, 0.2842, 0.7872], ["Y", 0.6271, 0.0128, 0.7135], ["Y", 0.6783, 0.6665, 0.9387], ["O", 0.8502, 0.6736, 0.9592], ["O", 0.4528, 0.9018, 0.9096], ["O", 0.8392, 0.1636, 0.9623], ["Y", 0.9948, 0.6961, 0.6531], ["O", 0.9882, 0.1192, 0.6763], ["O", 0.5285, 0.0022, 0.9629], ["Y", 0.7984, 0.3083, 0.9373], ["O", 0.4701, 0.9729, 0.6273], ["O", 0.8673, 0.9152, 0.8346], ["Ta", 0.4168, 0.1028, 0.7651], ["O", 0.8416, 0.1882, 0.903], ["O", 0.5083, 0.5016, 0.9619], ["Y", 0.7017, 0.8289, 0.8696], ["O", 0.9547, 0.2068, 0.8434], ["O", 0.8876, 0.4748, 0.9041], ["O", 0.6557, 0.8115, 0.6243], ["O", 0.9779, 0.8046, 0.7326], ["O", 0.326, 0.6499, 0.6265], ["O", 0.8423, 0.1766, 0.6258], ["Y", 0.0154, 0.3831, 0.8761], ["O", 0.1591, 0.825, 0.9596], ["O", 0.5393, 0.5055, 0.6252], ["O", 0.7001, 0.9336, 0.6711]]}, "definitions": "The barrier for holes is the channel's valence edge less the insulator's, and that for electrons is the insulator's conduction edge less the channel's. By our own rule, the glass's valence edge passes over one filled level for every 20 anions, which in oxides usually puts it 0.2 to 0.7 eV under the highest, and with nitrogen can put it further. Its conduction edge passes over up to as many empty levels that are spread over fewer than ten atoms.", "run_times": ["r²SCAN and HSE06 on the channel's crystal (4 atoms): 11 s on 16 vCPUs (Intel Xeon).", "melt, quench and vibrations of the glass with PET-MAD, 6 runs (97 atoms): 1,615 to 3,636 s each on 4 vCPUs (AMD EPYC).", "r²SCAN relaxation of the glass in the DFT code, 6 runs (97 atoms): 122 to 611 s each on 16 vCPUs (AMD EPYC, Intel Xeon).", "levels of the glass in the DFT code, once with HSE06 and twice with dielectric-dependent PBE0, 6 runs (97 atoms): 213 to 469 s each on 16 vCPUs (AMD EPYC, Intel Xeon).", "melt and quench of the insulator on the channel with PET-MAD, 10 runs (285 atoms): 750 to 3,340 s each on 16 vCPUs (AMD EPYC, Intel Xeon).", "r²SCAN relaxation of the stack in the DFT code, 10 runs (375 atoms): 489 to 903 s each on 16 vCPUs (AMD EPYC, Intel Xeon)."]}